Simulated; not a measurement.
{"formula": "BaNiCuZn", "space_group": "R3m", "property": "orbital make-up of the electronic states", "method": {"name": "r²SCAN, with Löwdin's projections of the states", "program": "our DFT code", "known_error": "In our tests on 61 crystals, our DFT code and VASP agreed within 0.05 eV on a centre and 1 point on a share nine times in ten, but another choice of orbitals often changes a share by 10 to 60% of itself, and typically moves a centre by 0.1 eV, or by 0.3 for an early metal's d and 0.7 for a metal's p."}, "notes": ["Our DFT code projects the states on free atoms' orbitals, made orthogonal by Löwdin's method, and our own script averages over energy, so counts and shares are approximate.", "A shell's centre is the mean energy of the middle 80% of its filled states, over all its element's atoms, and its marks are the means around their 10% and 90% points. Its count includes its share of the bonds, so a formally empty shell has one too.", "In our tests against measurement (in arXiv:1505.05245 and arXiv:2007.11150), r²SCAN put the d states of Zn and Cd 1.6 to 3.2 eV too high.", "Energies are from the Fermi level, and states are counted down to −12 eV, or −17 for Ba 5p and Zn 3d. A shell may have gaps between its marks, so its centre is a mean and needn't be a level. Weight in a distant band can pull a mark far out, and the centre too.", "Densities of states are of both spins, and are converged to about 5%, except beside narrow peaks and in dips. Those at the Fermi level are averaged over about 0.1 eV, so beside a steep edge they take in its tail.", "The rest of the states lies in shells that aren't named, such as most elements' outer s, or in no orbital, as between the atoms. Most metals' empty p shells aren't projected on, so their neighbours' counts and shares take in part of that weight.", "The empty d shell of Ba is projected on for the shares, and not for the counts.", "The d shell of Ba is wide enough to take in part of the neighbours' states, so its weight at the Fermi level can be too high.", "These states are calculated without spin–orbit coupling, which would split Ba 5p."], "structure": {"cell": {"a": 4.245, "c": 16.437}, "sites": [["Ba", "3a", 0, 0, 0], ["Ni", "3a", 0, 0, 0.1835], ["Cu", "3a", 0, 0, 0.8153], ["Zn", "3a", 0, 0, 0.5044]], "relaxed_in": "r²SCAN", "starting_structure": "a calculated one from the Alexandria database"}, "values": {"filled_shells": {"Ba 5p": {"electrons_per_atom": 6.0, "centre_eV": -13.99, "lower_mark_eV": -14.3, "upper_mark_eV": -13.8}, "Ni 3d": {"electrons_per_atom": 9.1, "centre_eV": -1.44, "lower_mark_eV": -2.7, "upper_mark_eV": -0.8}, "Cu 3d": {"electrons_per_atom": 9.8, "centre_eV": -3.14, "lower_mark_eV": -3.7, "upper_mark_eV": -2.2}, "Zn 3d": {"electrons_per_atom": 10.0, "centre_eV": -7.28, "lower_mark_eV": -7.5, "upper_mark_eV": -7.1}}, "states_at_the_fermi_level_per_eV_per_atom": 0.51, "mean_states_per_eV_per_atom_in_ranges_from_the_fermi_level": {"−1.5 to 0 eV": 1.33, "−0.3 to 0 eV": 0.55, "0 to 0.3 eV": 0.41, "0 to 1.5 eV": 0.64}, "shares_at_the_fermi_level_percent": {"Ba 5d": 30, "Ni 3d": 27, "Cu 3d": 5, "Zn 3d": 1, "the rest": 37}, "states_at_the_fermi_level_per_eV_per_atom_of_its_element": {"Ba 5d": 0.6, "Ni 3d": 0.55, "Cu 3d": 0.1, "Zn 3d": 0.014}}, "ground_state": {"method": "r²SCAN", "program": "our DFT code", "energy_above_hull_meV_per_atom": 10, "magnetic_order": "none"}, "notes_on_the_results": {"notes": ["Within 1.5 eV of the Fermi level the density of states, per eV and atom and averaged over about 0.1 eV, is highest (3.42) at −1.40 eV. It stays above half of that from −1.58 to −1.02 eV, which reaches beyond those 1.5 eV. Within 1.5 eV of the Fermi level it is lowest (0.40) at +0.20 eV."]}, "run_times": {"this_property": ["Our DFT code, r²SCAN single point with density of states, 2 runs (4 atoms, 10×10×10 k-mesh, 18×18×18 k-mesh for the density of states): 22 to 23 s each on 16 vCPUs (AMD EPYC).", "Of these, the runs added for the analysis of the shells (methods run: r²SCAN) used 5.9 vCPU-minutes.", "Of these, the runs added for the analysis of the Fermi level (methods run: r²SCAN) used 6.1 vCPU-minutes.", "A calculation may also rest on runs that weren't added for it."]}}